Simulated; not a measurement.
{"formula": "SrCuCoF6", "space_group": "C2", "property": "orbital make-up of the electronic states", "method": {"name": "r²SCAN+U (U = 2.3 eV on Co), with Löwdin's projections of the states", "program": "our DFT code", "known_error": "In our tests on eleven compounds of Cr to Ni, VASP's U, which acts on other orbitals than our DFT code's, gave the d states 1 to 9 points more of the valence edge, in one made the lowest empty state another band's, and moved the d states' centre up by up to 0.4 eV and the anion's p down by up to 0.6 in the five where those were compared, while another choice of orbitals often changes a share by 10 to 60% of itself."}, "notes": ["Our DFT code projects the states on free atoms' orbitals, made orthogonal by Löwdin's method, and our own script averages over energy, so counts and shares are approximate.", "A shell's centre is the mean energy of the middle 80% of its filled states, over all its element's atoms, and its marks are the means around their 10% and 90% points. Its count includes its share of the bonds, so a formally empty shell has one too.", "What a shell has below the lowest energy that is counted, as in the 2s bands of N, O and F, is left out, so its count can be short.", "Energies are from the valence-band top, and states are counted down to −12 eV. A shell may have gaps between its marks, so its centre is a mean and needn't be a level. Weight in a distant band can pull a mark far out, and the centre too.", "The U lowers the filled states of the shell that it acts on and raises the empty ones, so these figures depend on its size.", "The shares of the highest filled and the lowest empty state are means over any states that are degenerate with them. Those within 0.3 eV can differ, since a flatter band nearby can outweigh that state.", "The rest of the states lies in shells that aren't named, such as most elements' outer s, or in no orbital, as between the atoms. Most metals' empty p shells aren't projected on, so their neighbours' counts and shares take in part of that weight.", "The empty d shell of Sr is projected on for the shares, and not for the counts.", "The d shell of Sr is wide enough to take in part of the neighbours' states, so its weight in the filled states can be too high.", "The remaining notes are on the crystal's structure and ground state.", "r²SCAN+U can choose the wrong magnetic order, or give one to a crystal that really has none."], "caution": "The crystal's structure or ground state is in some doubt; see the notes after the results.", "structure": {"cell": {"a": 5.507, "b": 8.934, "c": 5.215, "beta": 92.59}, "sites": [["Sr", "2a", 0, 0, 0], ["Cu", "2b", 0, 0.3243, 0.5], ["Co", "2b", 0, 0.6647, 0.5], ["F", "4c", 0.1437, 0.4845, 0.7025], ["F", "4c", 0.1693, 0.8066, 0.7412], ["F", "4c", 0.178, 0.1738, 0.6942]], "relaxed_in": "r²SCAN+U (U = 2.3 eV on Co)", "starting_structure": "a calculated one from the Alexandria database"}, "values": {"filled_shells": {"Cu 3d": {"electrons_per_atom": 9.1, "centre_eV": -2.02, "lower_mark_eV": -5.2, "upper_mark_eV": -0.5}, "Co 3d": {"electrons_per_atom": 7.1, "centre_eV": -2.33, "lower_mark_eV": -5.6, "upper_mark_eV": -0.3}, "F 2p": {"electrons_per_atom": 5.7, "centre_eV": -4.13, "lower_mark_eV": -5.7, "upper_mark_eV": -2.2}}, "shares_within_0.3_eV_of_the_valence_band_top_percent": {"Co 3d": 45, "Cu 3d": 37, "F 2p": 16, "the rest": 2}, "shares_within_0.3_eV_of_the_conduction_band_bottom_percent": {"Cu 3d": 75, "F 2p": 21, "Co 3d": 1, "Sr 4d": 1, "the rest": 3}, "shares_of_the_highest_filled_state_percent": {"Cu 3d": 69, "F 2p": 22, "Co 3d": 7, "the rest": 2}, "shares_of_the_lowest_empty_state_percent": {"Cu 3d": 75, "F 2p": 20, "Sr 4d": 1, "Co 3d": 1, "the rest": 3}}, "ground_state": {"method": "r²SCAN+U", "program": "our DFT code", "energy_above_hull_meV_per_atom": 47, "magnetic_order": "antiferromagnetic"}, "notes_on_the_results": {"notes": ["The remaining notes are on the crystal's structure and ground state.", "The crystal's relaxation began in space group P312 with 9 atoms in the primitive cell, and didn't keep that symmetry.", "The electrons with a U may settle in several states, and this is the lowest that a search found in this cell.", "The crystal has moments on Cu, which has no U, and in our tests on such compounds the gap in r²SCAN+U was typically a third of HSE06's."]}, "run_times": {"this_property": ["Our DFT code, r²SCAN+U single point with density of states, 2 runs (18 atoms, 75 k-points, 770-point k-mesh for the density of states, spin-polarised): 2.8 to 3.0 min each on 16 vCPUs (AMD EPYC).", "Of these, the runs added for the analysis of the shells (methods run: r²SCAN+U) used 48 vCPU-minutes.", "Of these, the runs added for the analysis of the band edges (methods run: r²SCAN+U) used 45 vCPU-minutes.", "A calculation may also rest on runs that weren't added for it."]}}